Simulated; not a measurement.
{"formula": "GdYCu2O4", "space_group": "P-3m1", "property": "altermagnetism and spin splitting", "method": {"name": "r²SCAN", "program": "dft", "known_error": "Its classing of a given order agreed with a second analysis for all 137 antiferromagnets in our tests, so it is as sure as the calculated order and structure."}, "notes": ["These values belong to the calculated collinear order, which may well not be the real one, and another order would have others.", "The remaining notes are on the crystal's structure and ground state.", "r²SCAN binds monovalent Cu in oxides too weakly against divalent Cu and the metal, by about 0.1 eV for each Cu atom in our test against measurement. So it makes Cu₂O unstable against CuO and Cu, though the real one is stable.", "The gap in r²SCAN is typically 20 to 30% too narrow, by our tests.", "r²SCAN can choose the wrong magnetic order, or give one to a crystal that really has none."], "structure": {"cell": {"a": 3.572, "c": 11.332}, "sites": [["Gd", "1a", 0, 0, 0], ["Y", "1b", 0, 0, 0.5], ["Cu", "2d", "1/3", "2/3", 0.2519], ["O", "2d", "1/3", "2/3", 0.0926], ["O", "2d", "1/3", "2/3", 0.4113]], "relaxed_in": "r²SCAN", "starting_structure": "a calculated one from the Open Quantum Materials Database"}, "values": {"is_altermagnet": false, "largest_spin_moment_within_a_sphere_μB": 6.85}, "ground_state": {"method": "r²SCAN", "program": "dft", "energy_above_hull_meV_per_atom": 23, "magnetic_order": "antiferromagnetic"}, "notes_on_the_results": {"notes": ["In the calculated order, spins are opposed in 2/3 of the Gd–Gd pairs at 3.57 Å. The real crystal's pattern can be another.", "It isn't an altermagnet, since a translation takes one spin's atoms to the other's, which makes the two spins' bands the same at every k-point. None of the orders that were searched is one."]}}